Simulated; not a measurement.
{"film": "amorphous In–Ga–Zn oxide (In:Ga:Zn = 1:3:6)", "defect": "an oxygen vacancy", "method": "Plane-wave PAW DFT in VASP 6.6.1, with the potentials In_d, Ga_d_GW, Zn, O and H, at 450 eV, in a periodic amorphous cell of about 72 metal atoms, made self-consistent at the one k-point (¼, ¼, ¼). Each run begins with a rough one in PBEsol, which in a charged cell gives a BRMIX warning, as it starts from neutral atoms. Every run is a single point at a structure that r²SCAN relaxed in our DFT code, in a cell that a learned potential had quenched. A defect's structure is a minimum from a search about one site. It needn't be the lowest there, nor its charge the stable one. The cell has one defect for about 100 O, and a uniform background cancels any charge. Its O are matched to the perfect film's by the least movement, which also names any vacant site, and a distance from the defect is from the nearest of that site and its H. The O K edge is the absorption of X-rays by one O's 1s electron, in the dipole approximation, as the mean of three polarisations. The cell is made self-consistent, without spin, with a whole 1s electron or half of one taken from that O and from the cell, in the meta-GGA r²SCAN or LAK. With that density held, the empty levels are found at four special k-points. A line's energy is its level, plus the cost in total energy of the whole hole in the same functional, plus one constant for each method, which puts crystalline ZnO's highest peak at 537.6 eV, the median of seven published spectra, which span 1.1 eV. Lines are Gaussians, 1 eV wide at half height, and there are no vibrations or excitations of a second electron. Everything is for 528 to 548 eV. The edge is where the cross-section first reaches 0.25 Mb, the mean energy is weighted by it, and a peak is a maximum that stands out by 3% of the highest. An initial-state shift is the depth of r²SCAN's 1s level with no hole, less the mean in the perfect cell. For that, the levels of the half of the atoms that lie furthest from the defect are aligned with the perfect cell's. The O is the hydroxyl's, or at a vacancy the one within 4 Å whose level the vacancy changes most, up or down. It's compared with the O at the same site of the perfect film. A film's spectrum would be the mean over all its O. In, Ga and Zn count as bonded to O within 2.65, 2.35 and 2.5 Å, and to H within 2.45, 2.2 and 2.25, and H to O within 1.3.", "film's_making": "The film is modelled by 8 cubic, periodic and stoichiometric cells of 154 atoms, with no surface and no hydrogen of their own. A learned potential cooled each from a melt, at 10 K/ps from 1,900 to 700 K, at no pressure. r²SCAN relaxed the cells to zero pressure, though a cube keeps a shear stress of about 1 GPa, and aged them: it put a vacancy (neutral, and +2) or a proton at each O, or a hydride beside each metal atom, relaxed, undid that and relaxed again, and kept any form that was over 0.04 eV lower with no O–O or metal–metal bond. A wider search can still find lower ones. A sputtered or ALD film isn't made so, and its structure may differ.", "known_errors": "At three sites in r²SCAN with a whole hole, a 3×3×3 mesh in place of the four k-points changed the cross-section by 1% on average, and moved the edge and peaks by at most 0.1 eV, though a faint peak can come or go. No larger cell was tried, and no second code has repeated a spectrum.", "lab_check": "Six measured peaks of crystalline β-Ga₂O₃, In₂O₃ and Mg(OH)₂ were compared with our nearest ones. On the scale that we had fixed beforehand, from the highest peaks of ZnO and MgO, r²SCAN's with a whole hole were 1.0 eV off on average, or 30% of the peaks' spacing, which misses our bar of 15%. That matched different peaks of MgO, so after seeing the spectra we set the scale here on ZnO alone. On it the miss is 0.5 eV (15%) with a whole hole in either functional, which is no fresh test. Half a hole does as well on the oxides, but gives no separate first peak in the hydroxide. The heights weren't checked, and we found no measured spectrum of a film like these or of a defect.", "series": "O K edges: oxygen vacancies in amorphous In–Ga–Zn oxide (In:Ga:Zn = 1:3:6)", "cell": {"name": "cell 1, site 88", "atoms_with_no_defect": "In7 Ga21 Zn42 O84", "side_Å": 12.53, "film's_density_g/cm³": 5.44}, "charge": "0", "metals_about_the_vacant_site_in_the_perfect_film": "Ga2Zn", "atoms_within_4_Å_of_the_defect_or_described_below,_by_their_numbers_in_this_cell,_xyz_in_Å": "the vacant site: 0.00 0.00 0.00; Ga 8: 0.21 -0.48 -1.23; Ga 26: 0.29 -1.17 1.17; O 135: 0.33 1.41 -1.49; Zn 36: -0.16 2.30 0.14; O 91: -1.39 -0.86 2.10; O 121: -1.24 -1.33 -2.03; O 92: 1.72 -0.31 2.13; O 93: -2.04 2.01 0.93; O 127: 1.65 -0.77 -2.41; Ga 12: -2.69 0.35 1.47; Zn 61: 2.59 1.20 1.30; O 126: 1.34 2.77 1.19; Ga 17: 2.12 1.90 -1.91; O 117: 3.23 1.06 -0.66; O 90: 0.88 -2.80 1.84; Zn 44: -0.81 -3.12 -2.03; O 97: -2.67 2.12 -1.86; O 73: -3.73 -0.91 0.69; Zn 31: 3.53 -0.61 -1.66", "O": "atom 93", "is": "the most changed O within 4 Å", "neighbours_(and_how_many_O_each_metal_has)": "Ga at 1.86 Å (4 O), Ga at 1.98 Å (4 O), Zn at 2.06 Å (4 O), Zn at 2.08 Å (4 O)", "from_the_defect_Å": 3.01, "in_the_perfect_film": "Ga at 1.85 Å (4 O), Ga at 1.96 Å (4 O), Zn at 2.05 Å (4 O), Zn at 2.13 Å (5 O)", "moved_from_there_Å": 0.07, "initial-state_shift_in_r²SCAN_eV": 1.22, "of_which_the_change_from_the_perfect_film_eV": 0.29, "absorption_in_the_perfect_film": {"cross-section_in_Mb_at_every_0.5_eV_from_528_eV": {"r²SCAN, whole hole": "0.00 0.00 0.00 0.00 0.00 0.00 0.00 0.01 0.06 0.18 0.28 0.43 0.75 1.13 1.32 1.34 1.27 1.11 0.98 0.97 0.93 0.84 0.76 0.67 0.57 0.46 0.35 0.31 0.29 0.30 0.33 0.34 0.33 0.31 0.30 0.31 0.35 0.38 0.37 0.38 0.37", "r²SCAN, half a hole": "0.00 0.00 0.00 0.00 0.00 0.00 0.00 0.02 0.06 0.14 0.24 0.39 0.65 0.87 1.04 1.24 1.39 1.30 1.16 1.16 1.22 1.23 1.11 1.01 0.88 0.65 0.49 0.43 0.40 0.41 0.43 0.42 0.39 0.35 0.36 0.39 0.41 0.41 0.43 0.43 0.42", "LAK, whole hole": "0.00 0.00 0.00 0.00 0.00 0.00 0.00 0.03 0.11 0.21 0.28 0.46 0.81 1.16 1.29 1.21 1.14 1.05 0.95 0.94 0.89 0.81 0.73 0.66 0.56 0.45 0.35 0.30 0.29 0.29 0.31 0.32 0.31 0.30 0.30 0.32 0.36 0.37 0.36 0.37 0.37"}, "peaks_in_eV_(and_Mb)": {"r²SCAN, whole hole": "535.3 (1.34), 543.5 (0.34)", "r²SCAN, half a hole": "536.0 (1.39), 538.3 (1.24)", "LAK, whole hole": "535.0 (1.29)"}, "edge_eV": {"r²SCAN, whole hole": 532.83, "r²SCAN, half a hole": 533.06, "LAK, whole hole": 532.76}, "mean_energy_eV": {"r²SCAN, whole hole": 538.6, "r²SCAN, half a hole": 539.02, "LAK, whole hole": 538.56}}, "absorption_with_the_defect": {"cross-section_in_Mb_at_every_0.5_eV_from_528_eV": {"r²SCAN, whole hole": "0.00 0.00 0.00 0.00 0.00 0.00 0.00 0.01 0.04 0.14 0.25 0.44 0.90 1.40 1.38 1.15 1.05 1.02 0.92 0.88 0.96 0.98 0.87 0.73 0.58 0.42 0.34 0.32 0.30 0.29 0.29 0.31 0.31 0.29 0.28 0.29 0.31 0.34 0.38 0.42 0.43", "r²SCAN, half a hole": "0.00 0.00 0.00 0.00 0.00 0.00 0.00 0.01 0.04 0.13 0.24 0.42 0.77 1.09 1.17 1.13 1.19 1.20 1.06 1.05 1.19 1.32 1.28 1.13 0.85 0.61 0.50 0.44 0.39 0.38 0.39 0.39 0.36 0.33 0.32 0.34 0.35 0.38 0.44 0.48 0.50", "LAK, whole hole": "0.00 0.00 0.00 0.00 0.00 0.00 0.00 0.01 0.08 0.18 0.26 0.50 1.03 1.40 1.26 1.04 0.95 0.95 0.88 0.87 0.94 0.95 0.84 0.71 0.57 0.40 0.33 0.31 0.29 0.28 0.28 0.29 0.29 0.28 0.27 0.29 0.31 0.34 0.38 0.42 0.43"}, "peaks_in_eV_(and_Mb)": {"r²SCAN, whole hole": "534.7 (1.46), 538.3 (0.99)", "r²SCAN, half a hole": "534.9 (1.17), 536.3 (1.22), 538.6 (1.32)", "LAK, whole hole": "534.5 (1.40), 538.3 (0.96)"}, "edge_eV": {"r²SCAN, whole hole": 532.98, "r²SCAN, half a hole": 533.02, "LAK, whole hole": 532.95}, "mean_energy_eV": {"r²SCAN, whole hole": 538.56, "r²SCAN, half a hole": 538.95, "LAK, whole hole": 538.52}}, "change_from_the_perfect_film_eV": {"edge": {"r²SCAN, whole hole": 0.16, "r²SCAN, half a hole": -0.03, "LAK, whole hole": 0.18}, "mean energy": {"r²SCAN, whole hole": -0.04, "r²SCAN, half a hole": -0.07, "LAK, whole hole": -0.03}}, "run_times": ["r²SCAN ground state, with core levels and field gradients, in VASP, 2 runs (153 to 154 atoms): 414 to 635 s each on 16 vCPUs (AMD EPYC, Intel Xeon).", "r²SCAN single point with a core hole, and its absorption at that density, in VASP, 2 runs (153 to 154 atoms): 1,703 to 1,997 s each on 16 vCPUs (AMD EPYC).", "r²SCAN single point with half a core hole, and its absorption at that density, in VASP, 2 runs (153 to 154 atoms): 1,673 to 2,495 s each on 16 vCPUs (AMD EPYC).", "LAK single point with a core hole, and its absorption at that density, in VASP, 2 runs (153 to 154 atoms): 1,894 to 2,721 s each on 16 vCPUs (AMD EPYC).", "LAK ground state, with core levels and field gradients, in VASP, 2 runs (153 to 154 atoms): 681 to 978 s each on 16 vCPUs (AMD EPYC, Intel Xeon)."]}